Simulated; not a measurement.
{"formula": "Sr6SnO8", "space_group": "Fm-3m", "property": "point defect", "of": {"defect": "Cl on O's site", "site": ["O", "24e", 0.2105, 0, 0]}, "method": {"name": "r²SCAN supercell at one k-point, searched from several starting structures in PBEsol, corrected for its size, and set against HSE06's band edges", "program": "VASP 6.6.1, with our DFT code for the band edges and the permittivity, and pydefect 0.10.1 for the correction"}, "notes": ["Charges from +1 to −1 were calculated, in a supercell of 60 atoms whose images lie 10.1 Å apart. There, at one mean-value k-point, away from Γ, VASP relaxed twelve defect structures with PBEsol, and then, with r²SCAN, the best at each charge that the defect held. A relaxation stops, often at its first step in the second functional, once it is predicted to gain under 4 meV more in the first or 8 meV in the second, and that gain is counted. One that runs out of steps may have up to 50 meV left. The size correction (after Kumagai and Oba) uses a static permittivity of 12.1. Of two sites it is on the one that is lowest at a charge of +1, by 1.44 eV in PBEsol. Its other charges were started only there, and on another site its levels may differ.", "The remaining notes are on the crystal's structure and ground state.", "The gap in r²SCAN is typically 20 to 30% too narrow, by our tests."], "caution": "Some of these results are doubtful; see the notes after them.", "values": {"host_band_gap_eV": 3.97, "stable_charges": null, "transition_levels": [{"charges": "+1/0", "above_valence_band_eV": null, "below_conduction_band_eV": null}, {"charges": "0/-1", "above_valence_band_eV": null, "below_conduction_band_eV": null}], "formation_energy_with_fermi_level_at_valence_band_top_eV": {"+1": -2.15, "0": null, "-1": 4.53}, "formation_energy_with_fermi_level_in_mid_gap_eV": null, "growth_for_these_energies": {"favours_the_defect": "most", "chemical_potentials_from_elements_at_0_K_eV": {"Cl": -3.05, "O": -3.3}, "in_equilibrium_with": ["the phases into which the crystal would decompose, in its place", "elemental Sn", "solid SrO from the Materials Project", "solid Sr₂SnO₄ from the Materials Project", "solid Sr₄OCl₆ from the Materials Project"]}, "unpaired_electrons": {"+1": 0, "0": 1, "-1": 0}}, "structure": {"cell": {"a": 10.135}, "sites": [["Sr", "24d", 0, 0.25, 0.25], ["Sn", "4a", 0, 0, 0], ["O", "8c", 0.25, 0.25, 0.25], ["O", "24e", 0.2105, 0, 0]], "relaxed_in": "r²SCAN", "starting_structure": "a calculated one, made by putting other elements into a structure from the Materials Project or the Crystallography Open Database and relaxing it with the learned potential PET-OMat"}, "ground_state": {"method": "r²SCAN", "program": "our DFT code", "energy_above_hull_meV_per_atom": 31, "magnetic_order": "none"}, "notes_on_the_results": {"notes": ["Aligned by the mean electrostatic potential, HSE06's valence-band top lies 0.79 eV below r²SCAN's, and its conduction-band bottom 0.28 eV above r²SCAN's, whose gap is 2.90 eV with the supercell's settings. These values leave out spin–orbit coupling, which hardly changes the ground state's gap. Unless it is said below, a deep level stays put while those edges move, so its depth changes by that edge's shift.", "The charges' crossing (+1/−1) lies 3.34 eV above the valence-band top.", "At a charge of +1, it has 4 Sr at 2.91 Å and 4 O at 3.32 Å, where O had 1 Sn at 2.13 Å and 4 Sr at 2.57 Å (of which 1 Sn is now 3.88 Å away), and lies 1.5 Å off the site. At a charge of −1, it has 8 Sr at 3.06 to 3.66 Å and 4 O at 3.17 Å, where O had 1 Sn at 2.13 Å and 4 Sr at 2.57 Å (of which 1 Sn is now 3.95 Å away), and lies 1.9 Å off the site. At a charge of 0 the defect has the localised electron. 36% of its orbital is on one Sn, with 53% in all on four O nearby. The Sn's 5 bonds to O, of 2.03 to 2.07 Å, lengthen by between 0.04 and 0.15 Å. The Sn moves 0.19 Å relative to those neighbours.", "These energies put the crystal 31 meV per atom above its competing phases of other formulas, so it is taken as level with them, which narrows the chemical potentials' range or fixes them.", "The following capture's numbers are only for information, and aren't settled, since the energy of one of its two charges isn't. At a charge of 0 the defect can capture a hole from the valence-band top, which frees 2.94 eV. The atoms then move, by 3.1 amu^½ Å in mass-weighted distance, and give 1.47 eV to phonons, so the emission peaks at 1.47 eV. Of that relaxation, 0.40 eV is the correction for the cell's size, mostly for the ions' polarisation beyond it. The motion and its forces are only those within the cell. By the forces that set off that motion, the phonons' mean energy is 44 meV, and so the Huang–Rhys factor is 33. That makes the band 0.60 eV wide at half its height in the cold, and 0.72 eV at 300 K. The two states' parabolas cross 0.37 eV up, which is the classical barrier to capture without light. Any error in HSE06's gap passes into these energies.", "At a charge of 0 the electron is loosely trapped. In our tests such ones came out up to 1.1 eV deeper than in HSE06, so that charge's energy and levels aren't settled. That charge may be the lowest in mid-gap, so the energy there isn't settled.", "These numbers aren't settled, and are only for information. The charges that came out stable are +1, 0 and −1. With the Fermi level at the valence-band top, the formation energy came out at 0.79 eV at a charge of 0. A localised carrier's energy is from an orbital of the distorted cell without it, and moves with its band edge from r²SCAN to HSE06. Counted from the valence-band top, the runs put the level (+1/0) at 2.94 eV and the level (0/−1) at 3.74 eV. In mid-gap the formation energy came out at −0.16 eV.", "Cl₂ and O₂ are taken as no richer than at 1000 K and 1 bar, and all else is at 0 K. With the Fermi level less than 2.15 eV above the valence-band top its energy is below zero, so it would form until it had pushed the Fermi level back. The supercell's shape and volume were held, and the strain around this Cl reaches its images, so the formation energies may be too high or too low.", "Only the nearest neighbours are listed, so longer bonds may be left out. HSE06 often makes so wide a gap too narrow, by a few tenths of an eV or, in the widest, by over 2 eV, so levels may lie further from one edge or both than is given, and one just inside the true gap may be missed. The edges' error also passes into the formation energies of charged states, and of those with a shallow or localised carrier."], "on_the_method": {"known_error": "Twenty donors' levels were 0.15 eV from measured ones on average, but the seven deeper than 0.1 eV were 0.4 off and the worst 1.4; formation energies were 0.5 eV off for Schottky and Frenkel pairs, nearly all in halides, and a like calculation of neutral oxygen vacancies was 0.8 eV off."}}, "run_times": {"this_property": ["Our DFT code, r²SCAN single point (15 atoms, 4×4×4 k-mesh): 11 s on 4 vCPUs (Intel Xeon 6975P-C).", "Our DFT code, HSE06 single point (15 atoms, 4×4×4 k-mesh): 19 s on 16 vCPUs (Intel Xeon 6975P-C).", "Our DFT code, r²SCAN single point with band energies (15 atoms, 4×4×4 k-mesh, bands at 4 k-points): 7 s on 4 vCPUs (Intel Xeon Platinum 8488C).", "Our DFT code, r²SCAN DFPT Γ-point phonons, permittivity and Born charges with their ground state (15 atoms, 4×4×4 k-mesh, further k-points of its own for the field's response): 35 s on 16 vCPUs (AMD EPYC).", "pydefect, finite-size charge corrections, 15 runs: 2 to 4 s each on 4 vCPUs, summing to 44 s.", "Its runs, timed or not, include those on the perfect crystal, and any on an element, but not those behind its hull of competing phases."]}}